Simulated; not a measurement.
{"formula": "Ti5Nb5Sn6", "space_group": "Amm2", "property": "orbital make-up of the electronic states", "method": {"name": "r²SCAN, with Löwdin's projections of the states", "program": "our DFT code", "known_error": "In our tests on 61 crystals, our DFT code and VASP agreed within 0.05 eV on a centre and 1 point on a share nine times in ten, but another choice of orbitals often changes a share by 10 to 60% of itself, and typically moves a centre by 0.1 eV, or by 0.3 for an early metal's d and 0.7 for a metal's p."}, "notes": ["Our DFT code projects the states on free atoms' orbitals, made orthogonal by Löwdin's method, and our own script averages over energy, so counts and shares are approximate.", "A shell's centre is the mean energy of the middle 80% of its filled states, over all its element's atoms, and its marks are the means around their 10% and 90% points. Its count includes its share of the bonds, so a formally empty shell has one too.", "Energies are from the Fermi level, and states are counted down to −17 eV. A shell may have gaps between its marks, so its centre is a mean and needn't be a level. Weight in a distant band can pull a mark far out, and the centre too.", "Densities of states are of both spins, and are converged to about 5%, except beside narrow peaks and in dips. Those at the Fermi level are averaged over about 0.1 eV, so beside a steep edge they take in its tail.", "The rest of the states lies in shells that aren't named, such as most elements' outer s, or in no orbital, as between the atoms. Most metals' empty p shells aren't projected on, so their neighbours' counts and shares take in part of that weight.", "These states are calculated without spin–orbit coupling, which would split Sn 5p."], "values": {"filled_shells": {"Ti 3d": {"electrons_per_atom": 3.0, "centre_eV": -1.5, "lower_mark_eV": -4.3, "upper_mark_eV": -0.3}, "Nb 4d": {"electrons_per_atom": 4.3, "centre_eV": -1.9, "lower_mark_eV": -4.6, "upper_mark_eV": -0.6}, "Sn 5s": {"electrons_per_atom": 1.3, "centre_eV": -8.21, "lower_mark_eV": -9.8, "upper_mark_eV": -4.6}, "Sn 5p": {"electrons_per_atom": 3.0, "centre_eV": -3.17, "lower_mark_eV": -5.9, "upper_mark_eV": -1.4}}, "states_at_the_fermi_level_per_eV_per_atom": 0.58, "mean_states_per_eV_per_atom_in_ranges_from_the_fermi_level": {"−1.5 to 0 eV": 0.84, "−0.3 to 0 eV": 0.62, "0 to 0.3 eV": 0.88, "0 to 1.5 eV": 0.92}, "shares_at_the_fermi_level_percent": {"Ti 3d": 51, "Nb 4d": 37, "Sn 5p": 6, "Sn 5s": 1, "the rest": 5}, "states_at_the_fermi_level_per_eV_per_atom_of_its_element": {"Ti 3d": 0.96, "Nb 4d": 0.7, "Sn 5s": 0.012, "Sn 5p": 0.087}}, "structure": {"cell": {"a": 5.353, "b": 14.087, "c": 8.116}, "sites": [["Ti", "2a", 0, 0, 0], ["Ti", "8f", 0.2456, 0.1677, 0.2529], ["Nb", "2b", 0.5, 0, 0.5513], ["Nb", "4d", 0, 0.1271, 0.6223], ["Nb", "4e", 0.5, 0.1022, 0.852], ["Sn", "2a", 0, 0, 0.3576], ["Sn", "2b", 0.5, 0, 0.158], ["Sn", "4d", 0, 0.192, 0.9467], ["Sn", "4e", 0.5, 0.2046, 0.547]], "relaxed_in": "r²SCAN", "starting_structure": "a calculated one from the Alexandria database"}, "ground_state": {"method": "r²SCAN", "program": "our DFT code", "energy_above_hull_meV_per_atom": 54, "magnetic_order": "none"}, "notes_on_the_results": {"notes": ["Within 1.5 eV of the Fermi level the density of states, per eV and atom and averaged over about 0.1 eV, is highest (1.64) at +1.45 eV. Within 1.5 eV of the Fermi level it is lowest (0.43) at +0.40 eV."]}, "run_times": {"this_property": ["Our DFT code, r²SCAN single point with density of states (16 atoms, 175 k-points, 1,200-point k-mesh for the density of states): 75 s on 16 vCPUs (AMD EPYC)."]}}